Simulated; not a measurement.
{"formula": "Zr4TiSiSb2", "space_group": "I4/mcm", "property": "electric field gradients and quadrupole couplings", "method": {"name": "r²SCAN", "program": "dft", "known_error": "In our tests on 74 crystals, 83 quadrupole couplings of various elements lay typically 10% from the measured ones, and within 25% four times in five, though small ones can be far off."}, "notes": ["The gradients are for atoms at rest. Vzz is the tensor's principal value of largest size. A coupling is the size of eQVzz/h, for the isotope's tabulated quadrupole moment Q (Stone, IAEA, INDC(NDS)-0833, 2021).", "Spin–orbit coupling is left out, which can move the gradients at and beside Sb. In our tests it moved some heavy elements' by next to nothing, and Bi's in Bi₂Se₃ by over half."], "caution": "Some of these results are doubtful; see the notes after them.", "structure": {"cell": {"a": 10.973, "c": 5.37}, "sites": [["Zr", "16k", 0.0781, 0.2089, 0], ["Ti", "4b", 0, 0.5, 0.25], ["Si", "4a", 0, 0, 0.25], ["Sb", "8h", 0.1564, 0.6564, 0]], "relaxed_in": "r²SCAN", "starting_structure": "a calculated one, made by putting other elements into a structure from the Materials Project or the Crystallography Open Database and relaxing it with the learned potential PET-OMat"}, "values": {"sites": {"Zr": {"Vzz_1e21_V_per_m2": 2.89, "asymmetry": 0.25, "isotope": "91Zr", "quadrupole_coupling_size_MHz": 12.3, "highest_NQR_line_MHz": 3.64}, "Ti": {"Vzz_1e21_V_per_m2": -3.51, "asymmetry": 0.0, "isotope": "49Ti", "quadrupole_coupling_size_MHz": 20.9, "highest_NQR_line_MHz": 4.49}, "Si": {"Vzz_1e21_V_per_m2": 4.14, "asymmetry": 0.0}, "Sb": {"Vzz_1e21_V_per_m2": 9.52, "asymmetry": 0.94, "Vzz_axis": "along c", "isotope": "121Sb", "quadrupole_coupling_size_MHz": 125, "highest_NQR_line_MHz": 33.4}}}, "ground_state": {"method": "r²SCAN", "program": "dft", "energy_above_hull_meV_per_atom": 0, "magnetic_order": "none"}, "notes_on_the_results": {"notes": ["By Löwdin's projections, Sb's p orbital along the axis of Vzz holds 1.24 electrons, and the two across it 1.27 each on average. These counts move charge from anions to cations, so they compare only between sites with like neighbours, and to about 0.03 electron. In our tests an imbalance of under 0.2 electron followed the gradient poorly.", "At Zr, Ti and Si, a coarser mesh of k-points may change the gradient by up to a quarter, or by 0.04 × 10²¹ V/m² where it is small.", "Where the asymmetry is near 1, Vzz's sign and axis say little."]}, "run_times": {"this_property": ["r²SCAN single point with electric field gradients (16 atoms, 648 k-points): 18 s on 16 vCPUs (AMD EPYC).", "r²SCAN single point with electric field gradients (16 atoms, 320 k-points): 26 s on 4 vCPUs (AMD EPYC).", "r²SCAN single point (16 atoms, 320 k-points): 44 s on 4 vCPUs (AMD EPYC).", "Together these used 9.5 vCPU-minutes."]}}